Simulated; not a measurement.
{"formula": "Nb2RhIr9", "space_group": "P4/mmm", "property": "optical response and colour of a metal", "method": {"name": "r²SCAN", "program": "dft", "known_error": "In our tests on 21 metals, its reflectance near 633 nm missed the measured one by 4 percentage points in the median, but by 19 to 28 in copper, TiN and AuAl₂, and in an earlier test by 38 in VN."}, "notes": ["The spectrum is that of independent particles, without local fields or spin–orbit coupling. The free electrons' damping isn't calculated, but taken as 0.1 eV. The transitions between bands are smeared by 0.1 eV, and their lifetimes, which would smooth peaks and dips, are left out.", "A reflectance is a flat surface's at normal incidence, and the colour is that of its mirror reflection in daylight. They and ε are means over polarisations. The film is free-standing and has that mean ε, and the sunlight is AM1.5G. The sphere is far smaller than the wavelength, and a value for a range is a mean over photon energy.", "The lowest plasmon is taken as the first energy at which ε₁ rises through zero with an ε₂ under 2, or under 5 if that zero is sharp."], "values": {"unscreened_plasma_energy_of_free_electrons_eV": 4.95, "least_unscreened_plasma_energy_over_polarisations_eV": 3.7, "polarisation_of_plasmon_and_onset": "across c", "lowest_plasmon_eV": null, "interband_onset_eV": null, "reflectance_percent": {"450 nm": 64, "550 nm": 66, "633 nm": 66, "650 nm": 65}, "permittivity_at_633_nm": {"ε1": -0.4, "ε2": 44}, "interband_ε2": {"0.5 eV": 143, "0.75 eV": 72, "1 eV": 54, "1.25 eV": 45, "1.5 eV": 42, "2 eV": 44, "3 eV": 28, "5 eV": 10}, "plasmonic_quality_−ε1/ε2_at_633_nm": 0.01, "colour_CIELAB": {"L*": 85, "a*": -1, "b*": 1, "C*": 2}, "sunlight_absorbed_by_an_opaque_piece_percent": 31, "daylight_through_a_10_nm_film_percent": 9, "width_of_hyperbolic_range_eV": 0.0, "absorption_of_a_small_sphere_in_water_um2_per_um3": {"400 to 700 nm": 7.7, "700 to 1350 nm": 3.1}, "mean_interband_ε2_from_800_to_2500_nm": 63}, "structure": {"cell": {"a": 3.879, "c": 11.647}, "sites": [["Nb", "2g", 0, 0, 0.3304], ["Rh", "1a", 0, 0, 0], ["Ir", "1c", 0.5, 0.5, 0], ["Ir", "2e", 0, 0.5, 0.5], ["Ir", "2h", 0.5, 0.5, 0.3331], ["Ir", "4i", 0, 0.5, 0.1655]], "relaxed_in": "r²SCAN", "starting_structure": "a calculated one from the Alexandria database"}, "ground_state": {"method": "r²SCAN", "program": "dft", "energy_above_hull_meV_per_atom": 42, "magnetic_order": "none"}, "notes_on_the_results": {"notes": ["The free electrons' plasma energy is 4.95 eV (5.5 across c and 3.7 along c). The plasmon is given for light polarised across c, where the crystal conducts best. That polarisation's ε₁ first rises through zero at 1.74 eV, but with an ε₂ of 38 that is too damped to count as a plasmon. That polarisation has no plasmon up to 24 eV.", "For light polarised across c, the ε₂ of the transitions between bands is already over 1 at 0.3 eV, the lowest energy that is looked at, so no onset is given.", "At 633 nm, by axis, ε is −2.3 + 38i across c and 3.5 + 57i along c. Depending on the polarisation, it reflects 65% across c and 68% along c, a contrast of 4 points by the unrounded values.", "The absorption of a small sphere of it in water has no strong, clear peak between 0.5 and 5 eV, but rises to 39 μm² per μm³ by 5 eV. The sphere's plasmon needs ε₁ near −3.5 and a small ε₂.", "From 1.24 eV to 1.73 eV, ε₁ is negative for one polarisation and positive for another, and that is the widest of several such stretches. But to count as hyperbolic it has to be larger in size than ε₂ in both, and no such range is 0.05 eV wide. Within that stretch it comes nearest at 1.57 eV, where ε is −4.3 + 38i across c and 5.3 + 48i along c."]}, "run_times": {"this_property": ["r²SCAN single point with independent-particle optics (12 atoms, 384 k-points, 192-point k-mesh for the optics, 216 bands, k·p interpolation between the k-points): 1.7 min on 4 vCPUs (AMD EPYC)."]}}